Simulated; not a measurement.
{"subject": "A step of wet etching: the Si–Si bond of SiF₂–Si on an edge of a ten-atom cage cut from silicon and capped with H, as on a (100) face, attacked in water by OH⁻ with N(CH₃)₄⁺, with 3 further water molecules", "context": "The cluster is a free molecule that stands for one site of silicon, with no lattice to hold it. The etchant is met in concentrated TMAH. Clusters and etchants are crossed systematically, so this needn't be a workable etch, and one step's rate isn't a film's etch rate.", "cluster_smiles": "F[Si:1]1(F)[SiH]2[SiH2][SiH]3[SiH2][SiH]([SiH2]2)[SiH2][SiH:2]1[SiH2]3", "etchant_smiles": "[OH-:3].C[N+](C)(C)C", "numbered_atoms": "1 is the centre, 2 leaves it, and 3 or an atom like it attacks. Protons on N, O, S and halogens are free to move, so the names are of the starting forms.", "total_charge": 0, "method": {"search": "A learned potential (OrbMol-v2), with a correction for the solvent that we fitted to DFT, searched at random for the complexes, intermediates and saddles, with protons passing directly or by way of the other molecules. It kept only paths on which the named etchant breaks the named bond, though a water may bind the centre too, and which leave the cluster's other bonds whole. So an attack by another of the molecules, on another bond or on a capping group may be faster. Most of that search ran on a quicker network that we taught to copy the potential, which then refined the lowest. All structures are closed shells, so no path by way of radicals, or of the solid's own electrons and holes, was searched.", "structures_and_vibrations": "B3LYP-D4 in PySCF, in a C-PCM continuum of water with SMD's radii (but at least 2 Å for metals), then converged the lowest candidates, followed each saddle downhill to both its ends by relaxations in short steps, and gave the vibrations, by differences of its forces. Its basis is def2-SVP on H to F, and def2-TZVP on heavier atoms without the main groups' f functions, with diffuse functions on N, chalcogens and halogens. Every structure, vibration and energy here is from DFT or beyond. ", "energies": "Final energies are single points by PySCF, in the def2-TZVPD basis with density fitting, in SMD's continuum of water at 25 °C, with SMD18's radii for Br and I and at least 2 Å for each metal. Elements past Kr have def2's scalar-relativistic core potentials, and there is no other relativity, no spin–orbit coupling and no counterpoise correction. The second continuum is C-PCM, with 1.2 times the van der Waals radii (1.32 Å for H, and at least 2.4 Å for metals) and no surface tensions. The values in a vacuum are on the same structures. There most ions with two or more negative charges don't bind their last electrons, which only the basis holds in. CCSD(T) is a composite estimate of its basis limit in a vacuum, with ωB97M-V's solvation energy added: Hartree–Fock in quadruple zeta, MP2's correlation extrapolated from triple and quadruple zeta (both by PySCF), and Psi4's DLPNO-CCSD(T) less its local MP2 in triple zeta, with its normal cut-offs, but for a tight one on pairs and looser ones on triples. The bases are jun-cc-pV(n+d)Z for H, B to F and Al to Cl, cc-pwCVnZ for the d block, and aug-cc-pwCVnZ less its highest diffuse shell for the heavier p block, with core potentials from Cu on. The d block's outer cores and the heavier p block's d shells are correlated, and other cores are frozen. On 14 small reactions of ours, the local approximation was 0.014 eV (0.6% of their mean size) from canonical CCSD(T) on average, and at most 0.04 eV (3%), and bound every complex a little too weakly.", "charges_and_bond_orders": "Charges, Wiberg's bond orders (both in intrinsic atomic orbitals) and frontier levels are ωB97M-V's in SMD. Atoms are numbered by their lines in that point's own structure, and angles are in degrees.", "free_energies": "A free energy adds to each method's energy the zero-point and thermal terms of a rigid rotor and harmonic oscillator, with Grimme's free-rotor entropy for soft modes, at 1 mol/L. Each state is the lowest arrangement that was found for it, with no symmetry number or entropy of conformers, so values are for one bond. Changes of conformer and of hydrogen bonds, the moves of protons away from an intermediate's centre or within the reactants' and products' complexes, and a metal's uptake of water are all taken to be fast.", "barriers_and_rates": "The barrier is the largest rise in free energy along the path, from the separate reactants, their complex, or any intermediate that is reached before that rise's top. B3LYP-D4, with estimated thermal terms, judges which minima off the path are so reached. But where such a minimum seemed deep enough to raise the barrier, and its way in lay within about 30 kJ/mol of that top, ωB97M-V at 25 °C settles it for all methods. Every method's barrier is along the path that is lowest by ωB97M-V, which needn't be its own lowest. Rates are Eyring's, with no tunnelling or recrossing. The continuum is that of pure water at 25 °C at every temperature, which is a rough stand-in for a hot or concentrated bath, and its own entropy is counted in the energy. Bringing molecules together costs a gas's entropy here, so a barrier from the separate reactants probably grows too fast with temperature, by roughly 15 kJ/mol in 100 K, and these rates give no reliable activation energy."}, "known_errors": "These calculations missed their check against measurements, in every method. On 31 measured rates of molecules in water, ωB97M-V's barriers are 13 kJ/mol (17%) off on average, which is over a hundredfold in rate. It orders 49 of 53 clearly different pairs of molecules' rates rightly, but its differences are about as far off as the measured ones are large. Against 19 etch rates of Si, Ge and their compounds, each taken as one site's barrier, it's 27 kJ/mol (30%) off, and orders only 16 of 21 clear pairs rightly, so it doesn't predict selectivities. Its 22 activation energies are 30 kJ/mol (51%) too low on average. No molecule tested an oxidation, fluoride's attack on Si, or any bond of Si or Ge but Si–O, and nothing tested HfO₂, ZrO₂, a low-k film or any III–V compound but AlN. For Si–Si and Si–H bonds, ωB97M-V's barriers are 4 kJ/mol (5%) off on average against five etch rates of silicon, in baths with no oxidant. Water's own path also runs in such a bath, so a barrier above water's doesn't mean that this etchant slows the step. In our own tests, three new searches in place of the one, with an earlier and less thorough way of following them up, moved 102 barriers by 4 kJ/mol (6%) on average, 13 of them by over 10, and by at most 26. Converging and vibrating the structures again in a triple-zeta basis on every atom moved 21 smaller cases' barriers by 1.2 kJ/mol (1.4%) on average, and by at most 4. The forces leave out the grid's response. Adding it, on a finer grid, moved 34 structures' free energies by 0.3 kJ/mol on average (0.4% of a typical barrier), and by at most 3.", "separate_reactants": {"about": "The zero of every level is the cluster alone at 1 mol/L, and the etchant together with its waters at 1 mol/L, each in the continuum. That leaves out the coming together of C₄H₁₂N⁺ and OH⁻ from a dilute bath, whose free energy is +6 kJ/mol by ωB97M-V at 1 mol/L, from three waters round each.", "cluster": {"centre": "Si2", "centre's_charge": 1.21, "centre's_neighbours": [{"atoms": "Si2–Si11", "group": "SiH(Si)(Si), which leaves", "length_ang": 2.346, "bond_order": 0.93, "charge": -0.04}, {"atoms": "Si2–F1", "group": "F", "length_ang": 1.63, "bond_order": 0.63, "charge": -0.58, "hydrogen_bonds_accepted": 0, "angle_from_the_leaving_atom": 110}, {"atoms": "Si2–F3", "group": "F", "length_ang": 1.63, "bond_order": 0.63, "charge": -0.58, "hydrogen_bonds_accepted": 0, "angle_from_the_leaving_atom": 110}, {"atoms": "Si2–Si4", "group": "SiH(Si)(Si)", "length_ang": 2.348, "bond_order": 0.93, "charge": -0.04, "angle_from_the_leaving_atom": 115}], "highest_filled_eV": -9.272, "lowest_empty_eV": 0.209}, "etchant_with_its_waters": {"molecules": "C₄H₁₂N⁺ + OH⁻ + 3 H₂O", "highest_filled_eV": -9.823}}, "mechanism": "associative: the centre takes a new group, and the bond breaks afterwards", "lowest_path_found": [{"point": "the reactants' complex", "molecules": "Si₁₀H₁₄F₂ + C₄H₁₂N⁺ + OH⁻ + 3 H₂O", "free_energy_at_25_C_kJ_per_mol": {"ωB97M-V": 26.6, "PBE0-D3(BJ)": 27.6, "r²SCAN-D4": 28.2, "LC-ωPBE-D3(BJ)": 27.5, "ωB97M-V in C-PCM": 40.4}, "energy_without_thermal_terms_by_ωB97M-V_kJ_per_mol": -33.8, "centre": "Si2", "centre's_charge": 1.18, "centre's_neighbours": [{"atoms": "Si2–Si11", "group": "SiH(Si)(Si), which leaves", "length_ang": 2.348, "bond_order": 0.94, "charge": -0.03}, {"atoms": "Si2–F1", "group": "F", "length_ang": 1.629, "bond_order": 0.62, "charge": -0.56, "hydrogen_bonds_accepted": 0, "angle_from_the_leaving_atom": 110}, {"atoms": "Si2–F3", "group": "F", "length_ang": 1.633, "bond_order": 0.62, "charge": -0.57, "hydrogen_bonds_accepted": 0, "angle_from_the_leaving_atom": 108}, {"atoms": "Si2–Si4", "group": "SiH(Si)(Si)", "length_ang": 2.347, "bond_order": 0.94, "charge": -0.03, "angle_from_the_leaving_atom": 115}]}, {"point": "held point 1", "what": "No lower saddle was found for this part, in which Si2–O13 forms and H53 moves from O13 to O21. In its place this is the structure relaxed with Si2–O13 held apart, from which DFT falls to the bonded side when it's let go.", "force_left_on_that_bond_eV_per_ang": 0.09, "free_energy_at_25_C_kJ_per_mol": {"ωB97M-V": 33.9, "PBE0-D3(BJ)": 40.8, "r²SCAN-D4": 38.2, "LC-ωPBE-D3(BJ)": 37.3, "ωB97M-V in C-PCM": 33.1}, "energy_without_thermal_terms_by_ωB97M-V_kJ_per_mol": -29.2, "centre": "Si2", "centre's_charge": 1.19, "centre's_neighbours": [{"atoms": "Si2–Si11", "group": "SiH(Si)(Si), which leaves", "length_ang": 2.347, "bond_order": 0.93, "charge": -0.02}, {"atoms": "Si2–F1", "group": "F", "length_ang": 1.638, "bond_order": 0.61, "charge": -0.59, "hydrogen_bonds_accepted": 0, "angle_from_the_leaving_atom": 106}, {"atoms": "Si2–F3", "group": "F", "length_ang": 1.629, "bond_order": 0.63, "charge": -0.56, "hydrogen_bonds_accepted": 0, "angle_from_the_leaving_atom": 115}, {"atoms": "Si2–Si4", "group": "SiH(Si)(Si)", "length_ang": 2.347, "bond_order": 0.93, "charge": -0.02, "angle_from_the_leaving_atom": 115}, {"atoms": "Si2–O13", "group": "OH₂", "length_ang": 3.367, "bond_order": 0, "charge": -0.84, "hydrogen_bonds_accepted": 0, "angle_from_the_leaving_atom": 80}]}, {"point": "intermediate 1", "what": "an adduct", "molecules": "Si₁₀H₁₅OF₂⁻ + C₄H₁₂N⁺ + 3 H₂O", "free_energy_at_25_C_kJ_per_mol": {"ωB97M-V": -65.1, "PBE0-D3(BJ)": -50.3, "r²SCAN-D4": -51.9, "LC-ωPBE-D3(BJ)": -59.0, "ωB97M-V in C-PCM": -69.7}, "energy_without_thermal_terms_by_ωB97M-V_kJ_per_mol": -141.2, "centre": "Si2", "centre's_charge": 1.23, "centre's_neighbours": [{"atoms": "Si2–Si11", "group": "SiH(Si)(Si), which leaves", "length_ang": 2.362, "bond_order": 0.88, "charge": -0.04}, {"atoms": "Si2–F1", "group": "F", "length_ang": 1.785, "bond_order": 0.41, "charge": -0.63, "hydrogen_bonds_accepted": 1, "angle_from_the_leaving_atom": 90}, {"atoms": "Si2–F3", "group": "F", "length_ang": 1.764, "bond_order": 0.44, "charge": -0.66, "hydrogen_bonds_accepted": 0, "angle_from_the_leaving_atom": 91}, {"atoms": "Si2–Si4", "group": "SiH(Si)(Si)", "length_ang": 2.361, "bond_order": 0.88, "charge": -0.04, "angle_from_the_leaving_atom": 113}, {"atoms": "Si2–O19", "group": "OH", "length_ang": 1.697, "bond_order": 0.7, "charge": -0.86, "hydrogen_bonds_accepted": 1, "angle_from_the_leaving_atom": 124}]}, {"point": "saddle 1", "what": "Between the two ends of its descents, Si2–Si11 breaks.", "unstable_mode_per_cm": "39i", "that_mode_mostly_changes": ["Si2–Si11"], "free_energy_at_25_C_kJ_per_mol": {"ωB97M-V": -46.9, "PBE0-D3(BJ)": -32.3, "r²SCAN-D4": -31.9, "LC-ωPBE-D3(BJ)": -21.8, "ωB97M-V in C-PCM": -47.7}, "energy_without_thermal_terms_by_ωB97M-V_kJ_per_mol": -118.8, "centre": "Si2", "centre's_charge": 1.61, "centre's_neighbours": [{"atoms": "Si2–Si11", "group": "SiH(Si)(Si), which leaves", "length_ang": 3.485, "bond_order": 0.1, "charge": -0.43}, {"atoms": "Si2–F1", "group": "F", "length_ang": 1.616, "bond_order": 0.63, "charge": -0.58, "hydrogen_bonds_accepted": 0, "angle_from_the_leaving_atom": 77}, {"atoms": "Si2–F3", "group": "F", "length_ang": 1.626, "bond_order": 0.62, "charge": -0.59, "hydrogen_bonds_accepted": 0, "angle_from_the_leaving_atom": 169}, {"atoms": "Si2–Si4", "group": "SiH(Si)(Si)", "length_ang": 2.327, "bond_order": 0.92, "charge": -0.06, "angle_from_the_leaving_atom": 83}, {"atoms": "Si2–O21", "group": "OH", "length_ang": 1.649, "bond_order": 0.72, "charge": -0.86, "hydrogen_bonds_accepted": 2, "angle_from_the_leaving_atom": 71}]}, {"point": "intermediate 2", "what": "an intermediate with the bond broken and a new group on the centre", "molecules": "Si₁₀H₁₅OF₂⁻ + C₄H₁₂N⁺ + 3 H₂O", "free_energy_at_25_C_kJ_per_mol": {"ωB97M-V": -52.2, "PBE0-D3(BJ)": -41.4, "r²SCAN-D4": -45.4, "LC-ωPBE-D3(BJ)": -29.3, "ωB97M-V in C-PCM": -55.8}, "energy_without_thermal_terms_by_ωB97M-V_kJ_per_mol": -119.4, "centre": "Si2", "centre's_charge": 1.64, "centre's_neighbours": [{"atoms": "Si2–Si11", "group": "SiH(Si)(Si), which leaves", "length_ang": 4.219, "bond_order": 0, "charge": -0.39}, {"atoms": "Si2–F1", "group": "F", "length_ang": 1.619, "bond_order": 0.63, "charge": -0.58, "hydrogen_bonds_accepted": 0, "angle_from_the_leaving_atom": 137}, {"atoms": "Si2–F3", "group": "F", "length_ang": 1.618, "bond_order": 0.63, "charge": -0.58, "hydrogen_bonds_accepted": 0, "angle_from_the_leaving_atom": 112}, {"atoms": "Si2–Si4", "group": "SiH(Si)(Si)", "length_ang": 2.324, "bond_order": 0.92, "charge": -0.07, "angle_from_the_leaving_atom": 81}, {"atoms": "Si2–O13", "group": "OH", "length_ang": 1.622, "bond_order": 0.79, "charge": -0.89, "hydrogen_bonds_accepted": 2, "angle_from_the_leaving_atom": 40}]}, {"point": "saddle 2", "what": "Between the two ends of its descents, H36 moves from O13 to Si11.", "unstable_mode_per_cm": "683i", "that_mode_mostly_changes": ["O13–H36", "Si11–H36"], "free_energy_at_25_C_kJ_per_mol": {"ωB97M-V": -49.4, "PBE0-D3(BJ)": -43.0, "r²SCAN-D4": -52.3, "LC-ωPBE-D3(BJ)": -31.2, "ωB97M-V in C-PCM": -54.6}, "energy_without_thermal_terms_by_ωB97M-V_kJ_per_mol": -106.2, "centre": "Si2", "centre's_charge": 1.64, "centre's_neighbours": [{"atoms": "Si2–Si11", "group": "SiH(Si)(Si), which leaves", "length_ang": 4.185, "bond_order": 0, "charge": -0.26}, {"atoms": "Si2–F1", "group": "F", "length_ang": 1.624, "bond_order": 0.62, "charge": -0.58, "hydrogen_bonds_accepted": 0, "angle_from_the_leaving_atom": 115}, {"atoms": "Si2–F3", "group": "F", "length_ang": 1.626, "bond_order": 0.62, "charge": -0.59, "hydrogen_bonds_accepted": 0, "angle_from_the_leaving_atom": 136}, {"atoms": "Si2–Si4", "group": "SiH(Si)(Si)", "length_ang": 2.329, "bond_order": 0.9, "charge": -0.08, "angle_from_the_leaving_atom": 82}, {"atoms": "Si2–O13", "group": "OH", "length_ang": 1.603, "bond_order": 0.86, "charge": -0.94, "hydrogen_bonds_accepted": 2, "angle_from_the_leaving_atom": 38}], "other_changing_bonds": [{"atoms": "Si11–H36", "length_ang": 1.879, "bond_order": 0.48}, {"atoms": "O13–H36", "length_ang": 1.201, "bond_order": 0.42}], "other_imaginary_modes_counted_as_real_per_cm": ["38i", "13i"]}, {"point": "the products' complex", "molecules": "Si₁₀H₁₇O₂F₂⁻ + C₄H₁₂N⁺ + 2 H₂O", "free_energy_at_25_C_kJ_per_mol": {"ωB97M-V": -164.0, "PBE0-D3(BJ)": -132.0, "r²SCAN-D4": -145.6, "LC-ωPBE-D3(BJ)": -146.2, "ωB97M-V in C-PCM": -168.6}, "energy_without_thermal_terms_by_ωB97M-V_kJ_per_mol": -234.1, "centre": "Si2", "centre's_charge": 1.65, "centre's_neighbours": [{"atoms": "Si2–Si11", "group": "SiH₂(Si)(Si), which leaves", "length_ang": 6.445, "bond_order": 0, "charge": 0.21}, {"atoms": "Si2–F1", "group": "F", "length_ang": 1.739, "bond_order": 0.45, "charge": -0.62, "hydrogen_bonds_accepted": 1}, {"atoms": "Si2–F3", "group": "F", "length_ang": 1.751, "bond_order": 0.46, "charge": -0.66, "hydrogen_bonds_accepted": 0}, {"atoms": "Si2–Si4", "group": "SiH(Si)(Si)", "length_ang": 2.35, "bond_order": 0.83, "charge": -0.09}, {"atoms": "Si2–O19", "group": "OH", "length_ang": 1.68, "bond_order": 0.71, "charge": -0.92, "hydrogen_bonds_accepted": 0}, {"atoms": "Si2–O20", "group": "OH", "length_ang": 1.688, "bond_order": 0.68, "charge": -0.88, "hydrogen_bonds_accepted": 1}]}], "barrier": {"at_25_C_kJ_per_mol": {"ωB97M-V": 33.9, "PBE0-D3(BJ)": 40.8, "r²SCAN-D4": 38.2, "LC-ωPBE-D3(BJ)": 37.3, "ωB97M-V in C-PCM": 40.4}, "range_over_the_methods_kJ_per_mol": 6.9, "that_range_as_percent_of_ωB97M-V's_barrier": 20, "by_ωB97M-V_it_runs": "from the separate reactants to held point 1", "its_parts_by_ωB97M-V_kJ_per_mol": {"energy_in_a_vacuum": -39.9, "the_continuum": 10.7, "zero_point_energy": 5.3, "thermal_enthalpy": 1.3, "minus_T_times_entropy": 56.4}}, "rates": [{"celsius": 25, "barrier_by_ωB97M-V_kJ_per_mol": 33.9, "log10_of_the_rate_per_second_with_1_mol_per_L_of_etchant_with_its_parts_together": {"ωB97M-V": 6.9, "PBE0-D3(BJ)": 5.6, "r²SCAN-D4": 6.1, "LC-ωPBE-D3(BJ)": 6.3, "ωB97M-V in C-PCM": 5.7}}, {"celsius": 80, "barrier_by_ωB97M-V_kJ_per_mol": 44.8, "log10_of_the_rate_per_second_with_1_mol_per_L_of_etchant_with_its_parts_together": {"ωB97M-V": 6.2, "PBE0-D3(BJ)": 5.2, "r²SCAN-D4": 5.6, "LC-ωPBE-D3(BJ)": 5.7, "ωB97M-V in C-PCM": 5.4}}], "another_path": {"mechanism": "associative: the centre takes a new group, and the bond breaks afterwards", "points": ["the reactants' complex", {"point": "held point 2", "what": "No clearly lower saddle was found for this part, in which Si2–O21 forms. So B3LYP-D4 held that bond at a series of lengths, and relaxed each structure from its neighbour, starting from an arrangement that the learned potential had searched for. This is that scan's highest point.", "scan's_lengths_ang": [1.96, 2.11, 2.27, 2.43, 2.59, 2.75, 2.91, 3.07, 3.23, 3.39, 3.55, 3.71], "scan's_B3LYP-D4_energies_above_a_minimum_with_the_bond_whole_kJ_per_mol": [0.3, 2.4, 6.1, 8.7, 9.8, 11.1, 13.1, 15.3, 17.8, 20.6, 23.5, 26.0], "free_energy_at_25_C_kJ_per_mol": {"ωB97M-V": 39.9, "PBE0-D3(BJ)": 47.2, "r²SCAN-D4": 42.3, "LC-ωPBE-D3(BJ)": 46.5, "ωB97M-V in C-PCM": 35.4}, "energy_without_thermal_terms_by_ωB97M-V_kJ_per_mol": -20.2, "centre": "Si2", "centre's_charge": 1.21, "centre's_neighbours": [{"atoms": "Si2–Si11", "group": "SiH(Si)(Si), which leaves", "length_ang": 2.348, "bond_order": 0.93, "charge": -0.03}, {"atoms": "Si2–F1", "group": "F", "length_ang": 1.625, "bond_order": 0.63, "charge": -0.57, "hydrogen_bonds_accepted": 0, "angle_from_the_leaving_atom": 113}, {"atoms": "Si2–F3", "group": "F", "length_ang": 1.634, "bond_order": 0.61, "charge": -0.58, "hydrogen_bonds_accepted": 0, "angle_from_the_leaving_atom": 107}, {"atoms": "Si2–Si4", "group": "SiH(Si)(Si)", "length_ang": 2.348, "bond_order": 0.93, "charge": -0.03, "angle_from_the_leaving_atom": 114}, {"atoms": "Si2–O21", "group": "OH₂", "length_ang": 3.71, "bond_order": 0, "charge": -0.83, "hydrogen_bonds_accepted": 0, "angle_from_the_leaving_atom": 79}], "other_imaginary_modes_counted_as_real_per_cm": ["16i"]}, {"point": "intermediate 3", "what": "an adduct", "molecules": "Si₁₀H₁₆OF₂ + C₄H₁₂N⁺ + OH⁻ + 2 H₂O", "free_energy_at_25_C_kJ_per_mol": {"ωB97M-V": 18.9, "PBE0-D3(BJ)": 22.8, "r²SCAN-D4": 19.1, "LC-ωPBE-D3(BJ)": 18.4, "ωB97M-V in C-PCM": 17.2}, "energy_without_thermal_terms_by_ωB97M-V_kJ_per_mol": -54.6, "centre": "Si2", "centre's_charge": 1.21, "centre's_neighbours": [{"atoms": "Si2–Si11", "group": "SiH(Si)(Si), which leaves", "length_ang": 2.356, "bond_order": 0.91, "charge": -0.03}, {"atoms": "Si2–F1", "group": "F", "length_ang": 1.657, "bond_order": 0.59, "charge": -0.59, "hydrogen_bonds_accepted": 0, "angle_from_the_leaving_atom": 123}, {"atoms": "Si2–F3", "group": "F", "length_ang": 1.723, "bond_order": 0.48, "charge": -0.64, "hydrogen_bonds_accepted": 0, "angle_from_the_leaving_atom": 94}, {"atoms": "Si2–Si4", "group": "SiH(Si)(Si)", "length_ang": 2.355, "bond_order": 0.91, "charge": -0.03, "angle_from_the_leaving_atom": 115}, {"atoms": "Si2–O21", "group": "OH₂", "length_ang": 1.955, "bond_order": 0.39, "charge": -0.73, "hydrogen_bonds_accepted": 0, "angle_from_the_leaving_atom": 89}]}, {"point": "saddle 3", "what": "Between the two ends of its descents, H52 moves from O13 to O20 and H54 moves from O21 to O13.", "unstable_mode_per_cm": "563i", "that_mode_mostly_changes": ["O20–H52", "O13–H52"], "free_energy_at_25_C_kJ_per_mol": {"ωB97M-V": 17.3, "PBE0-D3(BJ)": 20.2, "r²SCAN-D4": 14.2, "LC-ωPBE-D3(BJ)": 16.4, "ωB97M-V in C-PCM": 12.1}, "energy_without_thermal_terms_by_ωB97M-V_kJ_per_mol": -50.7, "note": "By ωB97M-V, with the thermal terms, it lies under a neighbouring minimum, and so is no barrier from that side.", "centre": "Si2", "centre's_charge": 1.21, "centre's_neighbours": [{"atoms": "Si2–Si11", "group": "SiH(Si)(Si), which leaves", "length_ang": 2.355, "bond_order": 0.91, "charge": -0.03}, {"atoms": "Si2–F1", "group": "F", "length_ang": 1.658, "bond_order": 0.59, "charge": -0.59, "hydrogen_bonds_accepted": 0, "angle_from_the_leaving_atom": 122}, {"atoms": "Si2–F3", "group": "F", "length_ang": 1.726, "bond_order": 0.48, "charge": -0.65, "hydrogen_bonds_accepted": 0, "angle_from_the_leaving_atom": 93}, {"atoms": "Si2–Si4", "group": "SiH(Si)(Si)", "length_ang": 2.356, "bond_order": 0.91, "charge": -0.03, "angle_from_the_leaving_atom": 115}, {"atoms": "Si2–O21", "group": "OH₂", "length_ang": 1.946, "bond_order": 0.4, "charge": -0.74, "hydrogen_bonds_accepted": 0, "angle_from_the_leaving_atom": 90}], "other_changing_bonds": [{"atoms": "O13–H52", "length_ang": 1.141, "bond_order": 0.51}, {"atoms": "O13–H54", "length_ang": 1.488, "bond_order": 0.22}, {"atoms": "O20–H52", "length_ang": 1.303, "bond_order": 0.36}, {"atoms": "O21–H54", "length_ang": 1.045, "bond_order": 0.62}]}, "intermediate 1", "saddle 1", "intermediate 2", "saddle 2", "the products' complex"], "barrier_at_25_C_kJ_per_mol": {"ωB97M-V": 39.9, "PBE0-D3(BJ)": 47.2, "r²SCAN-D4": 42.3, "LC-ωPBE-D3(BJ)": 46.5, "ωB97M-V in C-PCM": 40.4}}, "net_reaction": {"about": "That bond's reaction with the neutral reagent, between separate molecules in the continuum with no explicit water, each at 1 mol/L but for water, which is pure. Against eight measured equilibria, ωB97M-V's net reactions are 28 kJ/mol (109%) too favourable for the four in which HF replaces a borate's OH, and 6 (47%) off on average for the rest.", "smiles": "F[Si]1(F)[SiH]2[SiH2][SiH]3[SiH2][SiH]([SiH2]2)[SiH2][SiH]1[SiH2]3 + O >> O[Si](F)(F)[SiH]1[SiH2][SiH]2[SiH2][SiH2][SiH2][SiH]([SiH2]2)[SiH2]1", "free_energy_at_25_C_kJ_per_mol": {"ωB97M-V": -83.0, "PBE0-D3(BJ)": -61.2, "r²SCAN-D4": -75.7, "LC-ωPBE-D3(BJ)": -68.6, "CCSD(T)": -74.5, "ωB97M-V in C-PCM": -85.5}, "energy_without_thermal_terms_by_ωB97M-V_kJ_per_mol": -106.7}, "starts_in_the_search": 9084, "doubts": ["Some of these results are doubtful; see the notes after them."], "series": ["A bond on an edge of a ten-atom cage cut from silicon and capped with H, as on a (100) face, in which what changes is the centre's groups", "Si–Si bonds of a centre with F in cages cut from silicon, in which what changes is the site", "SiF₂–Si on an edge of a ten-atom cage cut from silicon and capped with H, as on a (100) face with each etchant"], "notes_on_the_results": {"doubts": ["The highest point of the climb is held point 1, and no saddle, so the barrier is only a rough one."]}, "run_times": ["search by a learned potential (OrbMol-v2) plus a model of solvation (54 atoms): 1,358 s on 32 vCPUs (AMD EPYC).", "convergence of saddles, with the descents to their ends, by B3LYP-D4 in C-PCM water, in PySCF, 5 runs (54 atoms): 3,869 to 9,182 s each on 32 vCPUs (AMD EPYC, Intel Xeon).", "relaxation of the lowest candidates by B3LYP-D4 in C-PCM water, in PySCF, 6 runs (54 atoms): 600 to 5,661 s each on 32 vCPUs (AMD EPYC, Intel Xeon).", "vibrations by B3LYP-D4 in C-PCM water, in PySCF, 52 runs (26 to 54 atoms): 917 to 4,031 s each on 32 vCPUs (AMD EPYC, Intel Xeon).", "def2-TZVPD single points in PySCF, in four functionals in SMD water, and in ωB97M-V also in C-PCM and a vacuum, 10 runs (54 atoms): 1,131 to 2,430 s each on 32 vCPUs (AMD EPYC, Intel Xeon).", "search by a learned potential (OrbMol-v2) plus a model of solvation, 5 runs (26 to 54 atoms): 50 to 2,044 s each on 16 vCPUs (AMD EPYC, Intel Xeon).", "relaxed scan of a bond by B3LYP-D4 in C-PCM water, in PySCF (54 atoms): 4,777 s on 32 vCPUs (AMD EPYC).", "relaxation of the lowest candidates by B3LYP-D4 in C-PCM water, in PySCF, 2 runs (26 to 29 atoms): 85 to 748 s each on 16 vCPUs (AMD EPYC).", "relaxation of the lowest candidates by B3LYP-D4 in C-PCM water, in PySCF (28 atoms): 419 s on 8 vCPUs (AMD EPYC).", "vibrations by B3LYP-D4 in C-PCM water, in PySCF (28 atoms): 659 s on 16 vCPUs (AMD EPYC).", "search by a learned potential (OrbMol-v2) plus a model of solvation (3 atoms): 10 s on 4 vCPUs (AMD EPYC).", "relaxation of the lowest candidates by B3LYP-D4 in C-PCM water, in PySCF (3 atoms): 17 s on 4 vCPUs (AMD EPYC).", "vibrations by B3LYP-D4 in C-PCM water, in PySCF (3 atoms): 7 s on 4 vCPUs (AMD EPYC).", "def2-TZVPD single points in PySCF, in four functionals in SMD water, and in ωB97M-V also in C-PCM and a vacuum, 2 runs (26 to 29 atoms): 649 to 900 s each on 8 vCPUs (AMD EPYC).", "def2-TZVPD single points in PySCF, in four functionals in SMD water, and in ωB97M-V also in C-PCM and a vacuum, 2 runs (3 to 28 atoms): 18 to 758 s each on 4 vCPUs (AMD EPYC)."]}